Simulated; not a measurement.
{"what": "Modifying a surface, as before an etch: added O, on bare Al(100)", "coverage": "24 O atoms in the cell, which is 18.9 per nm², or 3/2 for each (1×1) cell of the unreconstructed face", "series": "The coverage changes, through 1, 4, 8, 12, 16, 24 and 32 in the cell.", "method": "Plane-wave PAW DFT in our DFT code, with a smooth cutoff centred on 570 eV, a Γ-centred 3×3 mesh, a dipole correction, and Gaussian smearing of 0.2 eV, extrapolated to zero. Slabs and gases were relaxed in r²SCAN+rVV10. RPBE and rev-vdW-DF2 are single points on the r²SCAN+rVV10 structures and lattice, and of those only rev-vdW-DF2 has dispersion. The cell keeps the untreated lattice, so a modified layer can be strained. Energies have no zero-point, thermal or spin–orbit terms, and none is a barrier. Each slab's energy had a search for lower electronic states, spin-polarised ones included. Each gas is the lowest of a few shapes, in each functional's own lowest spin, which needn't be the measured ground state.", "starting_surface": "Al₈₀, over 127.3 Å². The slab was cut from the bulk crystal, with 5 atomic layers. The lowest 2 are held at the bulk's places.", "search": "Basin hopping with short anneals, on the learned potentials PET-MAD-XS and PET-MAD-S (1.6), which have no spin, tried 24,337 structures, with the added atoms on the surface, in its bonds and beneath it. From the lowest, 400 more were tried on another learned potential. The lowest structures with other added elements were also tried here, first on a learned potential. The surface's own atoms could move, but none was added or lost. A structure didn't count if a molecule had come off, if two like added atoms had bonded, if one lay among the held atoms, or if it stood over 6 Å above the starting top. DFT calculated 20 of them and relaxed 10, with PET-MAD-S choosing the optimiser's steps. DFT ranked them without spin, apart from the few that had a search for lower states. The lowest in this cell needn't be the real surface's form, nor one that it can reach.", "known_errors": "This kind's check against measurements passed for structures, and missed for energies and levels. In r²SCAN+rVV10, 25 bond lengths of adatoms on metals, Si and Ge were off by a mean 1.3% (0.03 Å), and the commonest site was right in all 30 layers, though for I on Ni(100) the lowest structure was a rebuilt one, and not the measured overlayer. It overbound H, O, Cl and I on metals by a mean 12% of the bond to the free atom (0.41 eV in 14 cases, against a mark of 8%), and by 28% in the four with a halogen. On those 14, rev-vdW-DF2 erred by 12% and RPBE by 5%. They take the lowest calculated coverage, which can be below the measured one. In r²SCAN+rVV10, eight changes of a work function, ionisation energy or electron affinity were off by a mean 38% (0.51 eV, against a mark of 25%), and 11 of 12 measured signs were right. The largest error was 87% (2.6 eV), for O on diamond, where the search found a rebuilt layer that the real surface needn't have. Against nine measured enthalpies of reactions among main-group gases, the bare electronic energies were off by a mean 2% (0.16 eV) in r²SCAN+rVV10, 8% in RPBE, 5% in rev-vdW-DF2 and 2% in HSE06. Against four of tungsten's fluorides, which also lack spin–orbit coupling, r²SCAN+rVV10 overbound by a mean 7% (0.9 eV). Removal energies haven't been checked against measurements, and aren't etch rates. They can jump by several eV between coverages, with how well the hole heals. Of about 1,600 whose remaining atoms another calculation also reached, a fifth were over 10% lower with the rest in its lowest known form. RPBE's removal energies can be far below the others'. In one test each on Si, TiN and HfO₂, relaxing the slabs in RPBE at its own volume raised them by 1, 5 and 19% (up to 0.65 eV), which closed under a fifth of that difference. A second search, twice as hard and from another seed, ended over 0.05 eV a cell above or below the first in 3 of 78 plain overlayers, and in 33 of 76 rebuilt layers. Those 33 differed by a median 3% of the mean reaction energy (0.04 eV), and four by over 10%. On the same structures and one k-point, VASP differed from our DFT code by a mean 0.7% in both 173 reaction energies (0.01 eV) and 100 removal energies (0.03 eV). Lower structures can still have been missed. A rebuilt layer's shift of levels depends on the structure that its search ended in, which all the methods share. In 76 such layers a second search moved it by a mean 22% (0.24 eV) in r²SCAN+rVV10, and by up to 2 eV, with a change of sign. It moved 78 plain overlayers' shifts by a mean 4%, and seven of those by 0.05 to 0.5 eV.", "lowest_structure_in_r²SCAN+rVV10": "Back bonds broken in the cell: 65. Added atoms that lie beneath a neighbour: 9. Atoms other than H, N, O, S and halogens that lie over 1.2 Å from the starting places that they best match: 24 Al (up to 2.3 Å). With so many moved, another matching of the atoms could give far fewer broken and new bonds. New bonds among the surface's own atoms: 14 Al–Al.", "reaction_energies_eV (negative is downhill)": [{"reaction": "1/2 O₂(g) → O(surface)", "mean_from_the_starting_surface": {"r²SCAN+rVV10": -5.16, "RPBE": -4.34, "rev-vdW-DF2": -4.97}, "methods_on_its_sign": "they agree", "mean_from_16_to_24_in_the_cell": {"r²SCAN+rVV10": -5.32, "RPBE": -4.45, "rev-vdW-DF2": -5.1}}, {"reaction": "O(g) → O(surface)", "mean_from_the_starting_surface": {"r²SCAN+rVV10": -7.99, "RPBE": -7.23, "rev-vdW-DF2": -8.05}, "methods_on_its_sign": "they agree"}, {"reaction": "H₂O(g) → O(surface) + H₂(g)", "mean_from_the_starting_surface": {"r²SCAN+rVV10": -2.67, "RPBE": -1.98, "rev-vdW-DF2": -2.54}, "methods_on_its_sign": "they agree"}], "taking_off_an_atom": {"about": "The energy to take one atom of the surface into the gas, alone or with ligands from within 5 Å. PET-MAD-S ranked up to 12 unlike atoms that have enough within that reach, mostly with only their own and the nearest others, and DFT relaxed what the easiest of those left behind. That had no further search, so each value is an upper bound on its reaction's energy in this cell. A lone atom was taken from a modified site. Bonds and moves are net changes, since a like atom can drop into the hole. Only these products were tried.", "from_this_surface": [{"leaves_as": "Al(g)", "its_unpaired_electrons_in_r²SCAN+rVV10": 1, "energy_eV": {"r²SCAN+rVV10": 4.46, "RPBE": 3.55, "rev-vdW-DF2": 3.95}, "methods_on_the_sign": "they agree", "bonds_cut": {"Al–Al": 4, "Al–O": 1}, "atoms_tried": 12, "largest_move_of_the_rest_Å": 0.26}, {"leaves_as": "AlO(g)", "its_unpaired_electrons_in_r²SCAN+rVV10": 1, "energy_eV": {"r²SCAN+rVV10": 6.81, "RPBE": 5.4, "rev-vdW-DF2": 6.02}, "methods_on_the_sign": "they agree", "bonds_cut": {"Al–Al": 4, "Al–O": 3}, "net_bonds_gained_by_the_rest": {"Al–O": 2}, "its_ligands": "It had 1 of its 1 ligand already.", "atoms_tried": 12, "largest_move_of_the_rest_Å": 1.15}], "from_the_starting_surface": [{"leaves_as": "Al(g)", "its_unpaired_electrons_in_r²SCAN+rVV10": 1, "energy_eV": {"r²SCAN+rVV10": 4.15, "RPBE": 3.53, "rev-vdW-DF2": 3.69}, "methods_on_the_sign": "they agree", "bonds_cut": {"Al–Al": 8}, "atoms_tried": 1, "largest_move_of_the_rest_Å": 0.09}]}, "the_modified_layer": {"about": "All in r²SCAN+rVV10, as means over each group. For the surface's own atoms, two numbers are the values before and after the modification. Bonds are judged by distance. A back bond joins two of the starting surface's atoms, other than H and terminal groups, and counts as broken once it's 25% longer or another atom has gone into it. ICOHP (more negative for a stronger covalent bond, and not a bond energy) and the bond order ICOBI come from our DFT code's own, still provisional projection, and compare only between bonds of the same elements. Bader's charges are left out where their basins are in doubt. Löwdin's depend on the projection, and show only trends.", "added_atoms": [{"atoms": "15 O, bonded to 3 Al", "height_over_those_Å": 0.44, "Bader_charge_e": -1.75, "Löwdin_charge_e": -0.83, "O–Al": {"length_Å": 1.834, "range_Å": [1.74, 1.98], "ICOHP_eV": -5.52, "ICOBI": 0.52}}, {"atoms": "9 O, bonded to 3 Al, with at least one of those over 0.6 Å above it", "height_over_those_Å": 0.13, "Bader_charge_e": -1.79, "Löwdin_charge_e": -0.83, "O–Al": {"length_Å": 1.806, "range_Å": [1.78, 1.84], "ICOHP_eV": -5.39, "ICOBI": 0.49}}], "lowest_and_highest_added_atom_over_the_starting_top_Å": [-0.95, 1.4], "mean_distance_to_the_nearest_like_added_atom_Å": {"O": 2.63}, "the_surface's_atoms": [{"atoms": "2 Al, bonded to 1 O of the added atoms", "rise_Å": 0.46, "Bader_charge_e": [0.0, null], "change_of_Löwdin_charge_e": 0.25, "back_bonds_an_atom": {"before": 10.0, "kept": 6.5, "broken": 3.5, "new": {"Al": 1.5}}, "kept_back_bonds": {"to": "Al", "length_Å": [2.834, 2.95], "ICOHP_eV": [-1.88, -1.62], "ICOBI": [0.275, 0.236]}}, {"atoms": "11 Al, bonded to 2 O of the added atoms", "rise_Å": 0.21, "Bader_charge_e": [0.0, null], "change_of_Löwdin_charge_e": 0.67, "back_bonds_an_atom": {"before": 10.9, "kept": 7.4, "broken": 3.5, "new": {"Al": 0.3}}, "kept_back_bonds": {"to": "Al", "length_Å": [2.832, 2.967], "ICOHP_eV": [-1.78, -1.42], "ICOBI": [0.254, 0.184]}}, {"atoms": "4 Al, bonded to 3 O of the added atoms", "rise_Å": 0.65, "Bader_charge_e": [0.0, null], "change_of_Löwdin_charge_e": 0.97, "back_bonds_an_atom": {"before": 8.0, "kept": 5.2, "broken": 2.8, "new": {"Al": 1.2}}, "kept_back_bonds": {"to": "Al", "length_Å": [2.837, 3.051], "ICOHP_eV": [-2.14, -1.02], "ICOBI": [0.33, 0.132]}}, {"atoms": "4 Al, bonded to 4 O of the added atoms", "rise_Å": 0.85, "Bader_charge_e": [0.0, 2.57], "change_of_Löwdin_charge_e": 1.32, "back_bonds_an_atom": {"before": 8.0, "kept": 3.2, "broken": 4.8, "new": {"Al": 1.0}}, "kept_back_bonds": {"to": "Al", "length_Å": [2.826, 3.051], "ICOHP_eV": [-2.42, -0.51], "ICOBI": [0.368, 0.026]}}, {"atoms": "4 Al, bonded to 5 O of the added atoms", "rise_Å": 1.01, "Bader_charge_e": [0.0, 2.59], "change_of_Löwdin_charge_e": 1.32, "back_bonds_an_atom": {"before": 8.0, "kept": 3.8, "broken": 4.2, "new": {"Al": 1.0}}, "kept_back_bonds": {"to": "Al", "length_Å": [2.835, 3.088], "ICOHP_eV": [-2.17, -0.4], "ICOBI": [0.334, 0.02]}}], "broken_back_bonds_in_the_cell": 65}, "levels_eV": {"work_function_before_and_after": {"r²SCAN+rVV10": [4.42, 3.54], "RPBE": [4.24, 3.39], "rev-vdW-DF2": [4.44, 3.75]}, "its_change": {"r²SCAN+rVV10": -0.88, "RPBE": -0.85, "rev-vdW-DF2": -0.69}}, "other_structures": {"others_that_r²SCAN+rVV10_relaxed_to_within_0.01_to_0.2_eV_a_cell": 5}, "structure": {"about": "Relaxed in r²SCAN+rVV10, in Cartesian Å, and without its 48 deepest atoms.", "cell": [[11.281, 0.0, 0.0], [0.0, 11.281, 0.0], [0.0, 0.0, 27.0]], "added": ["O 4.45 4.24 11.45", "O 4.46 7.06 11.45", "O 4.42 9.88 11.45", "O 4.38 1.43 11.41", "O 1.78 11.27 11.40", "O 1.77 2.88 11.36", "O 1.84 8.44 11.33", "O 1.87 5.66 11.28", "O 6.83 1.42 11.26", "O 9.41 11.28 11.25", "O 6.83 9.90 11.24", "O 6.86 4.23 11.22", "O 9.42 2.89 11.22", "O 6.87 7.06 11.22", "O 9.36 8.42 11.12", "O 0.02 1.41 10.10", "O 5.47 8.48 9.25", "O 5.49 5.65 9.25", "O 5.48 2.84 9.25", "O 5.46 0.02 9.24", "O 2.80 9.89 9.14", "O 2.76 1.42 9.13", "O 2.85 4.23 9.12", "O 2.86 7.06 9.10"], "others": ["Al 5.64 8.47 11.07", "Al 5.66 5.65 11.07", "Al 5.62 2.83 11.06", "Al 5.60 0.02 11.06", "Al 2.75 9.88 10.93", "Al 2.68 1.43 10.91", "Al 2.79 4.24 10.90", "Al 2.81 7.07 10.88", "Al 11.23 11.06 10.83", "Al 11.22 8.45 10.77", "Al 11.22 3.07 10.75", "Al 0.05 5.70 10.69", "Al 8.52 1.44 10.64", "Al 8.48 9.88 10.59", "Al 8.52 4.31 10.52", "Al 8.51 6.98 10.48", "Al 11.08 7.08 8.32", "Al 11.08 1.40 8.29", "Al 5.98 4.24 8.27", "Al 11.07 9.82 8.25", "Al 5.92 7.07 8.25", "Al 11.09 4.28 8.24", "Al 5.83 9.89 8.22", "Al 5.69 1.43 8.18", "Al 8.60 5.65 8.04", "Al 8.57 11.26 8.02", "Al 8.56 2.82 8.00", "Al 2.64 0.00 7.97", "Al 8.53 8.44 7.97", "Al 2.71 8.48 7.96", "Al 2.74 5.64 7.95", "Al 2.69 2.83 7.95"]}, "run_times": ["r²SCAN+rVV10 relaxation of the starting surface in our DFT code, with other functionals' single points (80 atoms): 483 s on 16 vCPUs (AMD EPYC).", "r²SCAN+rVV10 relaxations of a gas in our DFT code, with other functionals' single points, 6 runs (1 to 3 atoms): 29 to 1,029 s each on 8 vCPUs (AMD EPYC).", "relaxations with the treatment undone, on the learned potential PET-MAD-S (1.6): 53 s on 32 vCPUs (AMD EPYC 9755).", "r²SCAN+rVV10 relaxations of the surfaces that products leave behind, in our DFT code, with other functionals' single points, 2 runs (79 to 103 atoms): 446 to 2,176 s each on 32 vCPUs (AMD EPYC 9755, Intel Xeon).", "basin hopping on the learned potentials PET-MAD-XS and PET-MAD-S (1.6), 2 runs (104 atoms): 2,390 to 3,049 s each on 16 vCPUs (AMD EPYC, Intel Xeon).", "random changes to structures, with no calculation, 2 runs: 7 to 9 s each on 4 vCPUs (AMD EPYC).", "relaxations with a learned potential, and not DFT, 3 runs (104 atoms): 1 to 29 s each on one shared H100.", "r²SCAN+rVV10 relaxations of a coverage's candidates in our DFT code, with other functionals' single points (104 atoms): 3,478 s on 32 vCPUs (AMD EPYC 9755)."]}